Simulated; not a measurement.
{"formula": "CaAg2ZnIn", "space_group": "Imm2", "property": "Bader charges", "method": {"name": "r²SCAN, with Bader's analysis of the density", "program": "our DFT code", "known_error": "In our tests on over 100 crystals, our DFT code's and VASP's mean charges of an element differed by 0.01 e in the median, and by about 0.3 e at most, in perchlorates, where our DFT code's match a calculation with all the electrons."}, "notes": ["Sites are numbered by element in the order of the structure's list, and are given only where an element's atoms differ by 0.05 e or more.", "A Bader charge is not an oxidation state: in a salt it's usually smaller, and in an alloy it also counts how the atoms share the space.", "Our own script averages the atoms' charges, and gives any maximum of the density on a bond between two like atoms of a non-metal or metalloid to those atoms.", "Electrons between the atoms, as in an electride, count as an atom's unless the density has a maximum there."], "structure": {"cell": {"a": 3.972, "b": 4.486, "c": 12.224}, "sites": [["Ca", "2a", 0, 0, 0], ["Ag", "2a", 0, 0, 0.392], ["Ag", "2b", 0, 0.5, 0.7197], ["Zn", "2a", 0, 0, 0.5991], ["In", "2b", 0, 0.5, 0.2538]], "relaxed_in": "r²SCAN", "starting_structure": "a calculated one from the Alexandria database"}, "values": {"mean_charges_e": {"Ca": 1.42, "Ag": -0.58, "Zn": -0.31, "In": 0.05}, "charges_of_unlike_sites_e": {"Ag1": -0.71, "Ag2": -0.46}, "mean_basin_volumes_Å3": {"Ca": 15.2, "Ag": 24.7, "Zn": 20.2, "In": 24.0}}, "ground_state": {"method": "r²SCAN", "program": "our DFT code", "energy_above_hull_meV_per_atom": 68, "magnetic_order": "none"}, "run_times": {"this_property": ["Our DFT code, r²SCAN single point with Bader charges (5 atoms, 784 k-points): 30 s on 4 vCPUs (AMD EPYC)."]}}